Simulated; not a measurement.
{"formula": "C8H12N2S2Zn2", "space_group": "Cmc2_1", "property": "refractive index and optical absorption", "method": {"name": "r²SCAN+rVV10 by independent particles, moved to HSE06's gap, without excitons, local fields, phonons or spin–orbit coupling", "program": "dft", "known_error": "In our tests on 54 crystals with direct gaps over 1.2 eV, it missed the refractive index measured below the gap by 3% on average, while Abbe numbers were about a quarter too high, and absorption near the edge was often only half the measured."}, "notes": ["Local fields, which are strong in a molecule or a molecular ion, would lower the index most along its bonds, and can halve the birefringence.", "Coordinates of k are in the reciprocal axes of the conventional cell.", "The remaining notes are on the crystal's structure and ground state.", "The gap in r²SCAN+rVV10 is typically 20 to 30% too narrow, by our tests."], "values": {"refractive_index_at_long_wavelengths": 1.94, "electronic_permittivity": 3.76, "refractive_index_at_589_nm": 1.99, "refractive_index_at_589_nm_by_polarisation": {"along a": 2.03, "along b": 1.89, "along c": 2.04}, "birefringence_at_long_wavelengths": 0.132, "birefringence_at_589_nm": 0.146, "abbe_number": 26, "onset_of_direct_absorption_at_1_per_μm_eV": 4.43, "onset_above_band_gap_eV": 0.13, "onset_of_direct_absorption_at_10_per_μm_eV": 4.87, "direct_absorption_at_589_nm_per_μm": 0, "efficiency_of_an_ideal_solar_cell_0.5_μm_thick_by_direct_absorption_percent": 0.0}, "structure": {"cell": {"a": 24.661, "b": 6.468, "c": 6.16}, "sites": [["N", "8b", 0.1507, 0.2172, 0], ["H", "4a", 0, 0.1113, 0.5289], ["H", "4a", 0, 0.3711, 0.7769], ["H", "8b", 0.0868, 0.1691, 0.3414], ["H", "8b", 0.0953, 0.2656, 0.7501], ["H", "8b", 0.1082, 0.4802, 0.9147], ["H", "8b", 0.157, 0.2476, 0.1613], ["H", "8b", 0.1509, 0.0602, 0.9833], ["Zn", "8b", 0.2193, 0.3541, 0.8559], ["C", "4a", 0, 0.1675, 0.3635], ["C", "4a", 0, 0.3136, 0.9427], ["C", "8b", 0.049, 0.2005, 0.2572], ["C", "8b", 0.0494, 0.2737, 0.0444], ["C", "8b", 0.1008, 0.3131, 0.9192], ["S", "8b", 0.2048, 0.3105, 0.4867]], "relaxed_in": "r²SCAN+rVV10", "starting_structure": "a measured one from the Crystallography Open Database"}, "ground_state": {"method": "r²SCAN+rVV10", "program": "dft", "energy_above_hull_meV_per_atom": 95, "magnetic_order": "none"}, "notes_on_the_results": {"notes": ["Every transition is moved up by 0.83 eV, which makes the least direct gap 4.35 eV, as in HSE06. The band gap in HSE06 is 4.30 eV, and without phonons nothing is absorbed between the two.", "The transition across r²SCAN+rVV10's least direct gap, at the zone-boundary point k = (1, 0, 0), is forbidden or nearly so: its Kane energy 2|p|²/m is under 0.01 eV. The first transition at that point whose mean Kane energy is 1 eV or more lies 0.39 eV higher.", "Some polarisation reaches 1 per μm at 4.41 eV, and at 4.54 eV all of them do, a spread of 0.13 eV. By axis, it is first reached at 4.54 eV along a, 4.42 eV along b and 4.41 eV along c.", "Up to 11 eV, the mean ε₂, smoothed, has peaks of 6.0 at 5.9 eV and 3.8 at 7.9 eV.", "The onsets share the error of HSE06's gap. In our tests on crystals other than halides to which it gave 4 to 6 eV, HSE06 missed 14 measured band gaps by 0.4 eV on average, nearly always too narrow, and 28 edges of absorption by as much, either way."]}, "run_times": {"this_property": ["HSE06 single point with band energies (52 atoms, 15 k-points, bands at 6 k-points): 48 s on 16 vCPUs (AMD EPYC).", "r²SCAN+rVV10 single point with independent-particle optics, 2 runs (52 atoms, 48 k-points): 27 s (1 k-point for the optics, 78 empty bands) and 8.3 min (122 empty bands) on 16 vCPUs (AMD EPYC).", "Together these used 2.6 vCPU-hours."]}}